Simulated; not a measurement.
{"formula": "MgSiO3", "space_group": "Pnma", "property": "point defect", "of": {"defect": "interstitial Mg"}, "method": {"name": "HSE06 supercell at one k-point, with the atoms held where r²SCAN left them after a search in PBEsol, and corrected for its size", "program": "VASP 6.6.1, with our DFT code for the band gap and the permittivities, and pydefect 0.10.1 for the correction"}, "notes": ["Charges from +2 to 0 were calculated, in a supercell of 80 atoms whose images lie 9.5 Å apart. There, at one mean-value k-point, away from Γ, VASP relaxed 16 defect structures with PBEsol, and then, with r²SCAN, the best at each charge that the defect held. A relaxation stops, often at its first step in the second functional, once it is predicted to gain under 4 meV more in the first or 8 meV in the second, and that gain is counted. One that runs out of steps may have up to 50 meV left. The size correction (after Kumagai and Oba) uses a static permittivity of 13 to 24 by axis.", "Only its likeliest places were calculated, so a lower one may have been missed. Only the nearest neighbours are listed, so longer bonds may be left out.", "The remaining notes are on the crystal's structure and ground state.", "The measured crystal that matches it was made under high pressure, and may be only metastable at normal pressure.", "A real form can lie above another if it is made at high pressure or temperature. DFT can also misrank two forms, as r²SCAN puts rutile above anatase, and hcp Co above bcc.", "The gap in r²SCAN is typically 20 to 30% too narrow, by our tests."], "caution": "Some of these results are doubtful; see the notes after them.", "values": {"host_band_gap_eV": 7.93, "stable_charges": [2, 0], "further_charges_may_be_stable": true, "transition_levels": [{"charges": "+2/0", "above_valence_band_eV": 4.43, "below_conduction_band_eV": 3.5}]}, "structure": {"cell": {"a": 4.933, "b": 6.899, "c": 4.774}, "sites": [["Mg", "4c", 0.0576, 0.25, 0.4849], ["Si", "4a", 0, 0, 0], ["O", "4c", 0.466, 0.25, 0.6034], ["O", "8d", 0.2015, 0.5534, 0.6965]], "relaxed_in": "r²SCAN", "starting_structure": "a measured one from the Crystallography Open Database"}, "ground_state": {"method": "r²SCAN", "program": "our DFT code", "energy_above_hull_meV_per_atom": 201, "magnetic_order": "none"}, "notes_on_the_results": {"notes": ["VASP then ran HSE06 on four of the defect's structures and on the perfect cell, with the atoms held. Those are the states that were stable in r²SCAN or might become so, and the hybrid hasn't tested any other charge. The valence-band top is the perfect cell's highest level, moved by r²SCAN's step from its k-point to the true top, and the gap of 7.9 eV is HSE06's by our DFT code.", "As the Fermi level rises through the gap, the defect's charge goes from +2 to 0. (+2/0) lies 4.43 eV above the valence-band top and 3.50 eV below the conduction-band bottom. It takes more than one electron at once (negative U), and there the charge +1 lies 0.71 eV higher. No negative state was found to be stable in the gap.", "Counting from the valence-band top, the study from r²SCAN's energies, in the same gap, has (+2/0) at 4.49 eV.", "At a charge of +2, it has 4 O at 1.80 to 1.96 Å and 1 Mg at 2.18 Å, and one Mg atom has moved 0.9 Å away from it. At a charge of 0, it has 6 O at 1.91 to 1.98 Å, and one Si atom has moved 3.0 Å away from it.", "Where this defect's charge is +1, an atom has left its site, or a carrier lies some way off, so the defect has no clear centre. The size correction's point charge is then put at whichever of several places, among the defect's parts, makes the correction largest. One point charge describes so extended a defect only roughly, so that energy and its levels are less sure.", "No run was made at a negative charge, since the search stops where PBEsol shows no level of the defect's own for more electrons, so such a state isn't ruled out. At charges of +2 and 0, seven of the structures began with this Mg exchanged with a nearby Si. Low-lying results were relaxed at neighbouring charges too. The promising ones were relaxed with r²SCAN too, and were to count only where they lay over 0.05 eV below the best other structure. In VASP's runs with r²SCAN, those led to a lower structure than the rest of the search did, by 0.44 eV at +1 and 2.26 eV at 0. At +1 the hybrid was run both on the best of those structures and on the best other one, and took the lower by its own energies. At +1 and 0 this Mg has taken the place of one Si, and lies 0.09 Å from that site. So the defect is there really Mg on Si's site, with an interstitial Si 3.03 to 3.06 Å away. At 0 that Si has 3 O at 1.60 to 1.66 Å. At +1 that Si is bonded to one of the host's Si, at 2.28 Å. At 0 that Si is bonded to one of the host's Si, at 2.07 Å. No barrier between the forms was calculated, so a higher one may persist, with other levels. Not every stable charge has that form, and a level between two forms holds only in equilibrium, since the atoms have to change places. Once this Mg has the site of one Si, and that atom lies about 3.2 Å away or more, the two are taken as separate defects, and aren't counted here. Those may together cost less.", "HSE06 often makes so wide a gap too narrow, by a few tenths of an eV or, in the widest, by over 2 eV, so levels may lie further from one edge or both than is given, and one just inside the true gap may be missed.", "The remaining notes are on the crystal's structure and ground state.", "The crystal lies 201 meV per atom above another structure of this formula, a measured one (COD 1548551) in space group P2_1/c."], "on_the_method": {"known_error": "This sort of defect wasn't checked systematically, but donors' levels deeper than 0.1 eV were 0.3 eV from measured ones on average, and anion vacancies' 0.5 eV."}}, "run_times": {"this_property": ["Our DFT code, r²SCAN single point (20 atoms, 72 k-points): 11 s on 4 vCPUs (Intel Xeon).", "Our DFT code, HSE06 single point with band energies (20 atoms, 32 k-points, bands at 1 k-point): 34 s on 16 vCPUs (Intel Xeon).", "Our DFT code, r²SCAN single point with band energies (20 atoms, 108 k-points, bands at 4 k-points): 12 s on 4 vCPUs (Intel Xeon).", "Our DFT code, r²SCAN DFPT Γ-point phonons, permittivity and Born charges with their ground state (20 atoms, 72 k-points, further k-points of its own for the field's response): 28 s on 16 vCPUs (AMD EPYC).", "pydefect, finite-size charge corrections, 16 runs: 2 to 3 s each on 4 vCPUs, summing to 36 s.", "Its runs, timed or not, include those on the perfect crystal, and the semilocal search for the defect's structures."]}}